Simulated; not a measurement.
{"formula": "RuMo2Te4", "space_group": "P1", "property": "band gap under pressure", "method": {"name": "r²SCAN+rVV10, from cells of slightly less and more volume with the shape and atoms relaxed, at 0 K", "program": "dft", "known_error": "In our tests of r²SCAN on nine mostly stiff crystals without moments, the gap's dE/d ln V was on average 1.0 eV from the measured one and its dE/dP 7 meV per GPa, though a soft crystal's error per GPa can be many times that."}, "notes": ["The remaining notes are on the crystal's structure and ground state.", "The ground state's two gaps alone don't show whether spin–orbit coupling has inverted the bands.", "With spin–orbit coupling a gap in r²SCAN+rVV10 is usually too narrow, unless the bands are inverted, so it needn't be nearer the real one than the gap without."], "caution": "Some of these results are doubtful; see the notes after them.", "structure": {"cell": {"a": 7.051, "b": 7.095, "c": 7.111, "alpha": 92.85, "beta": 93.66, "gamma": 94.91}, "sites": [["Ru", "1a", 0, 0, 0], ["Ru", "1a", 0.13, 0.6917, 0.1632], ["Mo", "1a", 0.0845, 0.4937, 0.8184], ["Mo", "1a", 0.2976, 0.8293, 0.8626], ["Mo", "1a", 0.7915, 0.653, 0.9496], ["Mo", "1a", 0.9589, 0.7896, 0.6578], ["Te", "1a", 0.1654, 0.1287, 0.6881], ["Te", "1a", 0.2814, 0.6252, 0.522], ["Te", "1a", 0.33, 0.0272, 0.2009], ["Te", "1a", 0.4191, 0.5072, 0.0341], ["Te", "1a", 0.6686, 0.9776, 0.7855], ["Te", "1a", 0.7424, 0.4486, 0.6138], ["Te", "1a", 0.8242, 0.8535, 0.2853], ["Te", "1a", 0.9182, 0.3547, 0.1436]], "relaxed_in": "r²SCAN+rVV10", "starting_structure": "a calculated one from the Materials Project"}, "values": {"gap_slope_with_pressure_meV_per_GPa": -50.1, "gap_slope_with_log_volume_eV": 2.28, "least_direct_gap_slope_with_log_volume_eV": 1.14, "hydrostatic_bulk_modulus_GPa": 45.4}, "ground_state": {"method": "r²SCAN+rVV10", "program": "dft", "energy_above_hull_meV_per_atom": 34, "band_gap_eV": 0.27, "band_gap_with_spin_orbit_eV": 0.12, "magnetic_order": "none"}, "notes_on_the_results": {"notes": ["With 1% less and more volume (steps of 0.01 in ln V), and the shape and atoms relaxed, the pressure changes by +0.47 and −0.44 GPa, which is a bulk modulus of 45.4 GPa. Each 1% of volume changes a by 0.32%, b by 0.33% and c by 0.33%, and the angles too.", "The r²SCAN+rVV10 gap changes by −24 meV when squeezed and by +21 meV when stretched, so dE/d ln V is 2.28 eV and dE/dP is −50.1 meV per GPa.", "The least direct gap changes by −11 meV when squeezed and by +12 meV when stretched, so its dE/d ln V is 1.14 eV and its dE/dP is −25.1 meV per GPa.", "Spin–orbit coupling more than halves the gap in r²SCAN+rVV10, so these values, which leave it out, may be far off.", "The remaining notes are on the crystal's structure and ground state.", "The crystal lies 34 meV per atom above another structure of this formula, one built by analogy with a form of RuMo₂Se₄, in space group P-1.", "In r²SCAN+rVV10, a gap as narrow as this crystal's is often half the real one, or less."]}, "run_times": {"this_property": ["r²SCAN+rVV10 relaxation in a fixed cell, 9 runs (14 atoms, 120 k-points): from 66 s (3 steps) to 4.3 min (5 steps) on 16 vCPUs (Intel Xeon), summing to 22 min.", "r²SCAN+rVV10 single point with band energies, 3 runs (14 atoms, 90 k-points, bands at 215 k-points): 39 s to 1.8 min each on 16 vCPUs, summing to 3.3 min.", "Together these used 6.9 vCPU-hours."]}}